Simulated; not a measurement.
{"formula": "NaY(BH4)4", "space_group": "C222_1", "property": "spin–orbit splittings at the band edges", "method": {"name": "r²SCAN with spin–orbit coupling", "program": "dft", "known_error": "In our tests on 11 semiconductors with no atom heavier than tellurium, r²SCAN's split-off energies were typically 5% under the measured ones (in Carrier and Wei, arXiv:cond-mat/0403409), while its gaps are usually too narrow, and its spin splittings have had only one test against measurement (Sakano et al., arXiv:1205.3005)."}, "notes": ["The bands, and so the gap, were made self-consistent with spin–orbit coupling, with no atom moved.", "Coordinates of k are in the reciprocal axes of the conventional cell.", "The remaining notes are on the crystal's structure and ground state.", "The gap in r²SCAN is typically 20 to 30% too narrow, by our tests."], "values": {"r²SCAN_gap_without_the_coupling_eV": 6.4, "r²SCAN_gap_with_the_coupling_eV": 6.4, "valence_top_at": "near k = (0.5, 0.5, 0.33)", "conduction_bottom_at": "near k = (0, 1, 0.25)", "valence_spin_splitting_meV": 0, "conduction_spin_splitting_meV": 1}, "structure": {"cell": {"a": 8.561, "b": 12.145, "c": 9.133}, "sites": [["Na", "4a", 0.0645, 0, 0], ["Y", "4b", 0, 0.6547, 0.25], ["B", "8c", 0.0019, 0.2276, 0.9698], ["B", "8c", 0.2382, 0.4614, 0.7508], ["H", "8c", -0.0003, 0.1729, 0.4211], ["H", "8c", 0.0314, 0.3241, 0.9998], ["H", "8c", 0.102, 0.1976, 0.8807], ["H", "8c", 0.125, 0.2255, 0.5942], ["H", "8c", 0.1411, 0.4948, 0.8395], ["H", "8c", 0.1438, 0.0149, 0.7433], ["H", "8c", 0.1755, 0.466, 0.6291], ["H", "8c", 0.236, 0.1362, 0.2764]], "relaxed_in": "r²SCAN", "starting_structure": "a calculated one from the Materials Project"}, "ground_state": {"method": "r²SCAN", "program": "dft", "energy_above_hull_meV_per_atom": 14, "magnetic_order": "none"}, "notes_on_the_results": {"notes": ["Without the coupling, neither edge is a threefold level that lies clear of the other bands, so no split-off energy is given.", "Spins at the valence edge: the band's two branches lie within 1 meV of each other. The edge lies 0.115 Å⁻¹ from the zone-boundary point k = (0.5, 0.5, 0.5), where time reversal makes them meet, and 15 meV higher than the band there. That is more than the splitting, so the edge has been moved by something else, and no linear coefficient describes it.", "Spins at the conduction edge: the band's two branches lie 1.3 meV apart. The edge lies 0.172 Å⁻¹ from the zone-boundary point k = (0, 1, 0), where time reversal makes them meet, and 24 meV lower than the band there. That is more than the splitting, so the edge has been moved by something else, and no linear coefficient describes it."]}, "run_times": {"this_property": ["r²SCAN+SOC single point with band energies (44 atoms, 3×3×3 k-mesh, with a search for the band edges over many further k-points): 62 s on 16 vCPUs (AMD EPYC)."]}}